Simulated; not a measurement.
{"formula": "TaVBr6", "space_group": "P-31m", "property": "refractive index and optical absorption", "method": {"name": "r²SCAN+U+rVV10 by independent particles, moved to HSE06's gap, without excitons, local fields, phonons or spin–orbit coupling", "program": "dft", "known_error": "We have no test on magnets, and in our tests on 54 other crystals with direct gaps over 1.2 eV, it missed the refractive index measured below the gap by 3% on average."}, "notes": ["Spin–orbit coupling, which is left out, may change the gap and this spectrum.", "HSE06 can hold up moments and open a false gap in a compound that is really a metal, as many with one d electron or a mixed valence are.", "The onsets share the error of HSE06's gap. In our tests on 44 magnetic insulators of 3d metals, HSE06 missed the measured gap, mostly an edge of absorption, by 0.7 eV on average, and was usually too wide.", "The remaining notes are on the crystal's structure and ground state.", "The magnetic orders were compared without spin–orbit coupling, which is strong on Ta, and can change which is lowest.", "r²SCAN+U+rVV10 can choose the wrong magnetic order, or give one to a crystal that really has none."], "caution": "Some of these results are doubtful; see the notes after them.", "structure": {"cell": {"a": 6.595, "c": 6.094}, "sites": [["Ta", "1a", 0, 0, 0], ["V", "1b", 0, 0, 0.5], ["Br", "6k", 0.318, 0, 0.2429]], "relaxed_in": "r²SCAN+U+rVV10 (U = 1 eV on V)", "starting_structure": "a calculated one, made by putting other elements into a structure from the Materials Project or the Crystallography Open Database and relaxing it with the learned potential PET-OMat"}, "values": {"refractive_index_at_long_wavelengths": 2.18, "electronic_permittivity": 4.77, "refractive_index_at_589_nm": 2.34, "refractive_index_at_589_nm_by_polarisation": {"across c": 2.17, "along c": 2.66}, "birefringence_at_long_wavelengths": 0.287, "birefringence_at_589_nm": 0.5, "abbe_number": null, "onset_of_direct_absorption_at_1_per_μm_eV": 2.34, "onset_above_band_gap_eV": 1.2, "onset_of_direct_absorption_at_10_per_μm_eV": 2.83, "direct_absorption_at_589_nm_per_μm": 0.92, "efficiency_of_an_ideal_solar_cell_0.5_μm_thick_by_direct_absorption_percent": 15.1}, "ground_state": {"method": "r²SCAN+U+rVV10", "program": "dft", "energy_above_hull_meV_per_atom": 39, "magnetic_order": "antiferromagnetic", "kind_of_order_is_decided_in_this_method": false}, "notes_on_the_results": {"notes": ["Every transition is moved up by 0.77 eV, which makes the least direct gap 1.14 eV, as in HSE06. That is also its band gap.", "The transition across r²SCAN+U+rVV10's least direct gap is forbidden or nearly so: its Kane energy 2|p|²/m is under 0.01 eV. The first transition at that point whose mean Kane energy is 1 eV or more lies 1.74 eV higher.", "Direct absorption that is under 1 per μm, but can still matter in a thick piece, begins at the least direct gap of 1.14 eV.", "Some polarisation reaches 1 per μm at 1.25 eV, but from 1.41 to 2.01 eV none does, and only at 2.38 eV do they all. By axis, it is first reached at 2.02 eV across c and 2.36 eV along c. In between, the strongest absorption falls back to 0.31 per μm, at 1.96 eV.", "Up to 8 eV, the mean ε₂, smoothed by 0.1 eV, has peaks of 2.4 at 2.9 eV, 5.5 at 4.2 eV, 2.4 at 5.8 eV and 5.4 at 7.0 eV.", "Light of 589 nm lies above the direct gap, so the index there is the real part of a complex one, which we haven't tested and which can change fast with the wavelength. The mean index rises by 0.1627 from 656 to 486 nm, for an Abbe number of 8.3, which doesn't count, since the crystal absorbs at or near those wavelengths.", "Sunlight (AM1.5G) offers 43.0 mA/cm² above the band gap of 1.14 eV, of which a film 500 nm thick on a mirror, with no reflection at its front, absorbs 19.8. With only the radiative loss of a perfect absorber with that gap, a film's efficiency would be 15.1%. That is as uncertain as the absorption near the edge.", "The shift exceeds the gap that it corrects, so the strength of the absorption near the edge is uncertain. Where that absorption is strong, the index is uncertain too, even at long wavelengths. In a magnet one shift for all transitions is crude, and those within an ion's own shell, which colour many such crystals, are missing. Local fields would lower the index and the absorption most for light polarised perpendicular to its chains.", "The order of its spins splits polarisations that the given structure makes alike, so the spread of the onsets is unsure, and the birefringence may owe something to that order.", "A weaker band lies below the main absorption, and the onset at 1 per μm may be either's.", "The remaining notes are on the crystal's structure and ground state.", "The magnetic order is undecided, since the lowest states are too close to rank with confidence.", "The crystal has moments on Ta, which has no U, and in our tests on such compounds the gap in r²SCAN+U+rVV10 was typically a third of HSE06's."]}, "run_times": {"this_property": ["HSE06 single point with band energies (16 atoms, 18 k-points, bands at 7 k-points, spin-polarised): 39 s on 16 vCPUs (AMD EPYC).", "r²SCAN+U+rVV10 single point with independent-particle optics (16 atoms, 90 k-points, 45-point k-mesh for the optics, 170 bands, k·p interpolation between the k-points, spin-polarised): 47 s on 16 vCPUs (AMD EPYC).", "r²SCAN+U+rVV10 single point with independent-particle optics (16 atoms, 90 k-points, 1 k-point for the optics, 41 empty bands, spin-polarised): 59 s on 16 vCPUs (Intel Xeon).", "Together these used 39 vCPU-minutes."]}}